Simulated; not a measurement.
{"material": "amorphous SiO₂/largely crystalline HfO₂ with an oxide layer of 75% Sr and 25% Nd", "family": "dipole layers between amorphous silica and largely crystalline hafnia", "design": {"dopant": "Nd", "codopant": "Sr", "share": 75}, "added_cations_1e14_per_cm2": {"Nd": 1.81, "Sr": 5.44}, "method": "Learned potentials made this structure. NEP89 quenched the two films, and PET-MAD relaxed them, and then, with every mass set to 25 u, melted the middle of the stack at 5000 K, held it at 3200 K for 4.5 ps, cooled it to 1400 K in 9 ps and then to 100 K, and relaxed it. r²SCAN in our DFT code at 500 eV (PAW, Γ point, dipole correction) then relaxed it for up to 12 steps, towards 0.12 eV/Å. Atoms tagged 0 stayed where the potentials put them, and those tagged 2 moved as one body. The undoped stacks' and crystalline oxides' values were calculated beforehand in our DFT code, with the same PAW files. A threshold shift is the vacuum step of a blank, which is the same stack with a layer of HfO₂, less this stack's. The learned potential is poor for open 4f shells, so it melted La in place of Nd, and only the DFT relaxation tells the two apart. There Nd is trivalent, with its 4f electrons held in the core, so their levels are left out of the gap.", "check_against_measurements": "This method missed its check: for six elements, differences between mean shifts were 0.32 V off, where 0.25 was allowed and predicting no change gives 0.44. That supports a large change's direction, and not its size. The other quantities are unchecked. No measured shift was compared for Nd. Measured with Sr alone, in other stacks: the most negative of five caps of unknown dose (Kirsch et al., Applied Physics Letters, 2008), whose shifts were 0.25 to 0.6 V in size (Sivasubramani et al., VLSI Symposium 2007).", "limits": "There is no silicon channel, gate metal or fixed charge, and the layer was put at the interface by hand. The potentials have no explicit long-range electrostatics. PET-MAD's energies favour large dipoles more than r²SCAN's do, so it probably exaggerates differences between layers. The slab's free faces can set its gap. The melt's height is fixed by an assumed volume for each oxide, which the added thickness mostly repeats.", "note": "This is one small glass. Its step scatters from glass to glass by 0.6 to 1.2 V, depending on the layer, so only the mean of many is a prediction. A state's shares are as our DFT code divides it among the atoms, and another division would give other shares.", "caution": "Some of these results are doubtful; see the notes after them.", "zero_of_the_shifts": "The blank only adds HfO₂ to HfO₂, which should shift nothing, yet its vacuum step lies 0.26 ± 0.05 V from that of the stack with no layer, for an unknown cause. So the zero of these shifts is unsure by about that much, and those from the blank were mostly more negative than the measured ones.", "threshold_shift_of_all_cells_V": {"mean": -0.955, "standard_error": 0.083, "cells": 128, "mean_from_the_stack_with_no_layer": -0.69}, "r2SCAN": {"vacuum_step_hafnia_less_silica_eV": -0.129, "slab_gap_eV": 3.886, "highest_filled_state_shares": {"Si": 0.0, "O": 0.95, "Hf": 0.05, "Sr": 0.0, "Nd": 0.0}, "lowest_empty_state_shares": {"Si": 0.06, "O": 0.57, "Hf": 0.02, "Sr": 0.32, "Nd": 0.03}, "threshold_shift_V": -1.487, "largest_force_left_eV_per_angstrom": 0.066, "dopants": {"Nd": {"effective_coordination_number": 5.25, "oxygen_bond_angstrom": 2.377, "share_of_its_oxygens_on_Si": 0.67, "share_of_its_oxygens_on_Hf": 0.42}, "Sr": {"effective_coordination_number": 4.52, "oxygen_bond_angstrom": 2.492, "share_of_its_oxygens_on_Si": 0.79, "share_of_its_oxygens_on_Hf": 0.29}}, "Si_O_Si_bridges": 40, "oxygens_on_one_Si": 16, "O_O_bonds": 0}, "structure_from_the_learned_potentials": {"cell_angstrom": [10.5, 10.5, 29.0], "elements": "Si O Si O O O O O O Si O O O O Si Si O Si O Si O O O O Si O Si Si O O Si O O Si Si Si O O O Si O Si O O O Si Si Si Si O O O O O O O O O O O Si Si O O Si O O Si O O O O Hf O O O O O O O O O O O Hf Hf Hf O Hf O O O O O Hf Hf O O Hf O Hf O O O Hf O O O O Hf Hf O O Hf O O O O Hf Hf O O Hf Hf O O Hf O O Hf O O O Hf Hf O O O Hf O Hf O Hf O O Sr O O Sr Sr O O Nd O Sr O O O Sr Nd Sr", "tags": "11101010110010101110000110000110000010011010110111100110111000100001110011112122211211121222111221212222121122212221211121121112211112211221222211111111111111111", "positions_angstrom": [[2.998, 9.614, 11.236], [10.449, 0.713, 10.159], [2.598, 10.424, 15.432], [9.895, 1.526, 6.119], [9.984, 7.404, 15.273], [2.95, 8.216, 5.397], [2.781, 1.289, 14.534], [3.954, 6.67, 8.822], [7.908, 5.711, 16.353], [3.995, 2.395, 14.066], [7.539, 0.433, 5.351], [5.524, 9.154, 5.322], [4.473, 7.627, 14.619], [8.316, 4.594, 7.763], [6.796, 9.01, 10.983], [4.426, 3.384, 8.645], [3.765, 8.726, 12.346], [7.219, 4.354, 9.004], [1.814, 2.484, 10.397], [0.412, 2.685, 6.662], [1.203, 8.597, 7.308], [1.874, 0.763, 8.287], [1.94, 2.366, 6.246], [7.332, 5.754, 9.822], [7.556, 5.998, 11.456], [10.326, 4.081, 6.097], [7.068, 9.426, 5.792], [8.041, 10.284, 8.392], [0.317, 2.795, 8.291], [5.61, 8.508, 9.957], [10.461, 9.733, 10.913], [9.375, 7.399, 7.343], [2.1, 6.208, 6.892], [9.219, 7.242, 5.725], [4.06, 9.236, 6.052], [2.875, 1.327, 7.097], [2.299, 9.142, 14.463], [3.12, 4.274, 8.317], [8.546, 5.795, 5.4], [8.51, 7.222, 16.057], [6.426, 9.981, 12.201], [1.636, 7.568, 6.119], [7.513, 7.663, 11.526], [5.764, 4.244, 8.292], [7.701, 3.185, 9.957], [3.249, 2.221, 11.127], [8.265, 1.59, 6.228], [4.313, 8.217, 9.048], [3.223, 7.972, 13.682], [4.457, 2.875, 10.214], [7.677, 10.036, 9.946], [0.289, 7.352, 5.192], [3.415, 0.221, 6.053], [9.106, 5.591, 11.746], [3.081, 8.941, 9.803], [9.588, 9.929, 8.056], [6.53, 5.258, 12.423], [3.58, 0.634, 11.193], [9.554, 9.558, 12.21], [7.849, 1.303, 7.806], [10.303, 8.498, 8.106], [2.657, 5.803, 8.366], [1.462, 5.964, 9.4], [7.112, 9.356, 7.424], [8.732, 4.411, 6.219], [4.313, 8.902, 7.603], [8.168, 8.371, 5.191], [0.955, 1.629, 9.295], [1.442, 9.626, 11.624], [10.406, 8.473, 9.792], [4.19, 2.051, 7.742], [7.878, 3.098, 5.726], [4.264, 10.082, 18.385], [5.902, 3.662, 18.068], [0.83, 6.091, 20.161], [0.93, 5.025, 16.494], [0.756, 4.345, 23.808], [2.612, 3.626, 18.222], [4.257, 4.346, 23.808], [0.757, 9.594, 23.809], [9.509, 1.936, 21.799], [4.26, 0.798, 20.12], [5.952, 0.854, 18.151], [7.757, 9.593, 23.808], [7.611, 10.029, 18.107], [4.265, 4.78, 18.663], [5.956, 7.551, 19.659], [4.258, 9.594, 23.808], [2.447, 7.484, 19.675], [6.008, 9.911, 21.989], [6.006, 1.938, 21.799], [9.508, 9.911, 21.988], [7.761, 8.615, 19.771], [1.132, 0.072, 16.174], [0.743, 4.677, 18.551], [2.506, 8.444, 23.379], [4.254, 7.154, 23.746], [10.203, 3.014, 17.897], [9.508, 3.194, 23.381], [3.99, 10.207, 16.212], [4.258, 5.779, 22.278], [7.759, 4.345, 23.809], [7.76, 7.152, 23.749], [4.259, 1.904, 23.755], [9.367, 7.354, 19.637], [2.507, 4.663, 21.99], [2.495, 8.814, 17.985], [4.34, 3.343, 20.068], [9.508, 4.658, 21.986], [6.008, 3.194, 23.382], [9.508, 8.443, 23.38], [7.93, 3.323, 19.505], [0.757, 7.152, 23.753], [4.259, 0.532, 22.283], [2.502, 7.19, 21.795], [4.227, 6.092, 20.195], [0.758, 1.903, 23.754], [2.616, 6.142, 18.191], [7.534, 4.969, 18.287], [0.948, 10.199, 18.335], [2.509, 1.941, 21.8], [5.877, 8.845, 17.997], [9.584, 2.06, 19.572], [2.507, 3.196, 23.383], [0.852, 0.751, 20.096], [5.821, 6.151, 18.175], [2.57, 2.236, 19.773], [6.009, 4.662, 21.99], [6.008, 7.187, 21.797], [6.113, 2.194, 19.632], [7.592, 6.065, 20.076], [0.795, 3.295, 20.106], [9.545, 0.367, 18.212], [7.759, 0.529, 22.281], [0.757, 5.781, 22.279], [2.569, 0.962, 18.178], [7.646, 10.415, 16.094], [7.757, 1.902, 23.751], [0.759, 0.531, 22.282], [0.528, 8.529, 19.465], [7.76, 5.778, 22.279], [9.511, 7.187, 21.797], [6.007, 8.444, 23.378], [2.508, 9.915, 21.991], [2.149, 6.79, 13.612], [10.068, 4.783, 9.73], [7.471, 7.885, 14.986], [4.188, 8.62, 19.885], [6.572, 1.93, 11.653], [9.568, 9.856, 14.806], [3.372, 2.863, 12.576], [9.489, 5.73, 18.45], [1.726, 6.931, 16.084], [7.744, 0.841, 20.048], [5.88, 5.598, 14.658], [8.721, 8.116, 17.456], [3.909, 3.646, 15.047], [5.384, 1.625, 13.844], [1.667, 2.83, 16.157], [5.959, 9.725, 14.722], [10.414, 7.195, 12.714]]}, "structure_after_r2SCAN": {"cell_angstrom": [10.5, 10.5, 29.0], "elements": "Si O Si O O O O O O Si O O O O Si Si O Si O Si O O O O Si O Si Si O O Si O O Si Si Si O O O Si O Si O O O Si Si Si Si O O O O O O O O O O O Si Si O O Si O O Si O O O O Hf O O O O O O O O O O O Hf Hf Hf O Hf O O O O O Hf Hf O O Hf O Hf O O O Hf O O O O Hf Hf O O Hf O O O O Hf Hf O O Hf Hf O O Hf O O Hf O O O Hf Hf O O O Hf O Hf O Hf O O Sr O O Sr Sr O O Nd O Sr O O O Sr Nd Sr", "tags": "11101010110010101110000110000110000010011010110111100110111000100001110011112122211211121222111221212222121122212221211121121112211112211221222211111111111111111", "positions_angstrom": [[3.01, 9.704, 11.184], [10.387, 0.771, 10.108], [2.472, 10.716, 15.212], [9.895, 1.526, 6.119], [9.917, 7.767, 15.158], [2.95, 8.216, 5.397], [2.645, 1.581, 14.329], [3.954, 6.67, 8.822], [7.834, 6.04, 16.105], [3.958, 2.59, 13.944], [7.539, 0.433, 5.351], [5.524, 9.154, 5.322], [4.331, 7.811, 14.636], [8.316, 4.594, 7.763], [6.795, 9.027, 10.976], [4.426, 3.384, 8.645], [3.781, 8.793, 12.266], [7.217, 4.376, 9.001], [1.812, 2.492, 10.37], [0.412, 2.685, 6.662], [1.203, 8.597, 7.308], [1.874, 0.763, 8.287], [1.94, 2.366, 6.246], [7.32, 5.784, 9.795], [7.524, 6.036, 11.429], [10.326, 4.081, 6.097], [7.068, 9.426, 5.792], [8.041, 10.284, 8.392], [0.317, 2.795, 8.291], [5.614, 8.494, 9.959], [10.466, 9.8, 10.869], [9.375, 7.399, 7.343], [2.1, 6.208, 6.892], [9.219, 7.242, 5.725], [4.06, 9.236, 6.052], [2.875, 1.327, 7.097], [2.248, 9.396, 14.278], [3.12, 4.274, 8.317], [8.546, 5.795, 5.4], [8.414, 7.563, 15.864], [6.405, 9.992, 12.19], [1.636, 7.568, 6.119], [7.592, 7.706, 11.463], [5.764, 4.244, 8.292], [7.716, 3.219, 9.958], [3.252, 2.29, 11.099], [8.265, 1.59, 6.228], [4.314, 8.219, 9.05], [3.151, 8.143, 13.608], [4.485, 2.886, 10.191], [7.646, 10.066, 9.936], [0.289, 7.352, 5.192], [3.415, 0.221, 6.053], [9.051, 5.574, 11.757], [3.097, 9.004, 9.764], [9.588, 9.929, 8.056], [6.438, 5.395, 12.387], [3.622, 0.713, 11.196], [9.541, 9.666, 12.149], [7.849, 1.303, 7.806], [10.303, 8.498, 8.106], [2.657, 5.803, 8.366], [1.441, 5.964, 9.372], [7.112, 9.356, 7.424], [8.732, 4.411, 6.219], [4.313, 8.902, 7.603], [8.168, 8.371, 5.191], [0.951, 1.639, 9.278], [1.455, 9.778, 11.539], [10.419, 8.505, 9.79], [4.19, 2.051, 7.742], [7.878, 3.098, 5.726], [4.135, 10.502, 18.123], [5.788, 4.07, 17.794], [0.728, 6.525, 19.872], [0.828, 5.396, 16.228], [0.632, 4.809, 23.522], [2.499, 4.027, 17.94], [4.134, 4.809, 23.522], [0.633, 10.058, 23.523], [9.385, 2.4, 21.513], [4.127, 1.248, 19.836], [5.811, 1.268, 17.897], [7.633, 10.057, 23.522], [7.466, 10.461, 17.873], [4.147, 5.192, 18.387], [5.827, 7.971, 19.366], [4.135, 10.058, 23.522], [2.326, 7.894, 19.402], [5.884, 10.375, 21.703], [5.882, 2.402, 21.513], [9.385, 10.375, 21.702], [7.615, 9.055, 19.519], [0.995, 0.368, 15.914], [0.621, 5.088, 18.269], [2.383, 8.907, 23.093], [4.13, 7.618, 23.46], [10.074, 3.407, 17.609], [9.384, 3.658, 23.095], [3.879, 10.544, 15.977], [4.134, 6.243, 21.992], [7.636, 4.808, 23.523], [7.636, 7.616, 23.463], [4.135, 2.368, 23.47], [9.229, 7.792, 19.36], [2.383, 5.127, 21.704], [2.338, 9.194, 17.702], [4.214, 3.785, 19.796], [9.384, 5.122, 21.7], [5.884, 3.658, 23.096], [9.384, 8.907, 23.094], [7.813, 3.746, 19.246], [0.634, 7.616, 23.467], [4.135, 0.996, 21.997], [2.378, 7.653, 21.509], [4.111, 6.536, 19.901], [0.634, 2.367, 23.468], [2.512, 6.546, 17.918], [7.431, 5.372, 18.049], [0.805, 10.6, 18.079], [2.386, 2.405, 21.515], [5.747, 9.258, 17.697], [9.46, 2.475, 19.288], [2.384, 3.66, 23.097], [0.726, 1.186, 19.811], [5.715, 6.56, 17.878], [2.444, 2.656, 19.482], [5.885, 5.125, 21.705], [5.885, 7.651, 21.511], [5.978, 2.629, 19.356], [7.465, 6.507, 19.796], [0.666, 3.724, 19.818], [9.413, 0.767, 17.919], [7.635, 0.993, 21.995], [0.633, 6.245, 21.993], [2.434, 1.359, 17.886], [7.479, 10.782, 15.865], [7.634, 2.366, 23.465], [0.635, 0.995, 21.996], [0.391, 8.953, 19.208], [7.636, 6.242, 21.993], [9.387, 7.65, 21.511], [5.884, 8.908, 23.093], [2.385, 10.379, 21.706], [2.036, 7.004, 13.547], [10.074, 4.747, 9.797], [7.424, 8.22, 14.758], [4.061, 9.057, 19.599], [6.542, 1.895, 11.574], [9.401, 10.191, 14.646], [3.346, 3.083, 12.465], [9.376, 6.141, 18.203], [1.61, 7.372, 15.932], [7.623, 1.279, 19.76], [5.742, 5.762, 14.613], [8.563, 8.471, 17.252], [3.947, 3.846, 14.915], [5.28, 1.714, 13.695], [1.526, 3.199, 15.902], [5.813, 9.904, 14.626], [10.232, 7.308, 12.726]]}, "notes_on_the_results": {"known_limit": "Where our DFT code holds a lanthanide's 4f shell in the core, it uses pslibrary's PAW files with an added f projector. That projector was set by agreement with VASP, so a repeat in VASP isn't wholly independent. "}, "run_times": ["melt and quench of 2 cells with the learned potential PET-MAD, 64 runs (161 atoms): 1,930 to 5,712 s each on 4 vCPUs (AMD EPYC, Intel Xeon).", "r²SCAN relaxation in our DFT code, 128 runs (161 atoms): 146 to 1,354 s each on 16 vCPUs (AMD EPYC, Intel Xeon).", "HSE06 single point in our DFT code, 4 runs (161 atoms): 535 to 1,103 s each on 16 vCPUs (AMD EPYC, Intel Xeon)."]}